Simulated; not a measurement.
{"material": "amorphous SiO₂/largely crystalline HfO₂ with an oxide layer of 75% Be and 25% In", "family": "dipole layers between amorphous silica and largely crystalline hafnia", "design": {"dopant": "In", "codopant": "Be", "share": 75}, "added_cations_1e14_per_cm2": {"Be": 5.44, "In": 1.81}, "method": "Learned potentials made this structure. NEP89 quenched the two films, and PET-MAD relaxed them, and then, with every mass set to 25 u, melted the middle of the stack at 5000 K, held it at 3200 K for 4.5 ps, cooled it to 1400 K in 9 ps and then to 100 K, and relaxed it. r²SCAN at 500 eV (PAW, Γ point, dipole correction) then relaxed it for up to 12 steps, towards 0.12 eV/Å. Atoms tagged 0 stayed where the potentials put them, and those tagged 2 moved as one body. The undoped stacks' and crystalline oxides' values were calculated beforehand in the DFT code, with the same PAW files. A threshold shift is the vacuum step of a blank, which is the same stack with a layer of HfO₂, less this stack's.", "check_against_measurements": "This method missed its check: for six elements, differences between mean shifts were 0.32 V off, where 0.25 was allowed and predicting no change gives 0.44. That supports a large change's direction, and not its size. The other quantities are unchecked. No measured shift was compared for Be. No measured shift was compared for In.", "limits": "There is no silicon channel, gate metal or fixed charge, and the layer was put at the interface by hand. The potentials have no explicit long-range electrostatics. PET-MAD's energies favour large dipoles more than r²SCAN's do, so it probably exaggerates differences between layers. The slab's free faces can set its gap. The melt's height is fixed by an assumed volume for each oxide, which the added thickness mostly repeats.", "note": "This is one small glass. Its step scatters from glass to glass by 0.6 to 1.2 V, depending on the layer, so only the mean of many is a prediction. A state's shares are as the DFT code divides it among the atoms, and another division would give other shares.", "zero_of_the_shifts": "The blank only adds HfO₂ to HfO₂, which should shift nothing, yet its vacuum step lies 0.26 ± 0.05 V from that of the stack with no layer, for an unknown cause. So the zero of these shifts is unsure by about that much, and those from the blank were mostly more negative than the measured ones.", "threshold_shift_of_all_cells_V": {"mean": 0.143, "standard_error": 0.076, "cells": 128, "mean_from_the_stack_with_no_layer": 0.407}, "r2SCAN": {"vacuum_step_hafnia_less_silica_eV": -0.665, "slab_gap_eV": 3.438, "highest_filled_state_shares": {"O": 0.95, "Si": 0.0, "Hf": 0.05, "Be": 0.0, "In": 0.0}, "lowest_empty_state_shares": {"O": 0.53, "Si": 0.03, "Hf": 0.07, "Be": 0.03, "In": 0.33}, "threshold_shift_V": -0.285, "largest_force_left_eV_per_angstrom": 0.075, "dopants": {"Be": {"effective_coordination_number": 3.52, "oxygen_bond_angstrom": 1.621, "share_of_its_oxygens_on_Si": 0.43, "share_of_its_oxygens_on_Hf": 0.67}, "In": {"effective_coordination_number": 4.73, "oxygen_bond_angstrom": 2.153, "share_of_its_oxygens_on_Si": 0.6, "share_of_its_oxygens_on_Hf": 0.5}}, "Si_O_Si_bridges": 40, "oxygens_on_one_Si": 16, "O_O_bonds": 0}, "structure_from_the_learned_potentials": {"cell_angstrom": [10.5, 10.5, 28.0], "elements": "O O O O Si O O Si O O O Si O O Si O O Si O O O O O O O O O O Si O Si O Si O O Si O Si O O O O Si O Si O O Si O O Si Si Si O O Si O O O O O Si Si O Si Si O Si Si Si O O O O O O O O O O Hf Hf Hf Hf Hf O Hf O O Hf Hf O O O O O O O O Hf O O O Hf Hf O Hf O O Hf Hf O Hf O O Hf O O O O O O Hf O O Hf Hf Hf O O Hf Hf Hf O Hf O O O O O O O O O Be Be Be O Be O O O O In O O O O Be In Be", "tags": "01000010101100001000110010110110011101110110101010101000111111100011011021212121222121112212122222112212122111122221211112211211211122221111122111111111111111111", "positions_angstrom": [[1.927, 1.31, 7.727], [6.842, 6.911, 11.772], [3.949, 4.829, 5.956], [0.362, 1.265, 5.606], [1.901, 1.433, 6.094], [4.692, 8.739, 5.472], [6.232, 3.854, 13.041], [2.369, 4.428, 6.086], [1.606, 3.411, 12.321], [0.579, 6.617, 7.53], [8.378, 4.601, 11.76], [5.227, 3.998, 14.249], [9.398, 4.539, 7.307], [5.057, 4.369, 8.157], [8.849, 8.543, 6.152], [2.846, 0.21, 5.58], [5.291, 10.409, 14.446], [0.757, 1.27, 8.844], [10.086, 7.746, 5.43], [2.122, 8.178, 5.951], [10.327, 9.029, 12.145], [3.837, 3.139, 14.068], [7.41, 8.107, 5.519], [7.438, 3.297, 8.532], [5.41, 2.485, 9.947], [5.612, 6.641, 6.766], [5.306, 8.122, 9.85], [2.356, 9.304, 11.585], [5.364, 5.053, 6.726], [10.277, 6.305, 12.098], [4.616, 1.283, 10.602], [6.166, 9.104, 7.59], [8.04, 3.655, 7.055], [0.909, 0.962, 12.084], [0.27, 5.195, 9.668], [8.817, 7.829, 9.288], [9.86, 1.13, 8.039], [1.067, 0.358, 15.286], [5.187, 1.049, 12.083], [0.801, 2.506, 9.898], [2.357, 2.89, 5.532], [7.832, 8.826, 10.136], [7.492, 5.629, 10.903], [6.804, 4.389, 6.245], [1.619, 2.174, 11.274], [1.598, 4.3, 7.542], [4.079, 7.584, 12.564], [5.981, 8.136, 6.282], [6.213, 9.214, 12.274], [1.528, 5.65, 5.331], [6.116, 0.186, 13.07], [9.491, 1.085, 6.452], [6.046, 3.734, 9.246], [8.904, 10.156, 6.0], [3.611, 9.394, 7.778], [0.962, 7.053, 6.012], [3.084, 1.73, 10.781], [10.318, 7.76, 9.864], [8.193, 6.342, 9.612], [0.788, 10.414, 9.786], [6.206, 4.876, 10.352], [6.51, 8.329, 10.937], [2.566, 7.792, 12.128], [8.875, 8.168, 7.726], [4.966, 9.235, 8.669], [0.256, 5.11, 8.045], [2.065, 6.781, 10.927], [0.502, 6.499, 10.622], [3.306, 9.262, 6.178], [0.864, 9.975, 11.386], [4.914, 0.061, 9.599], [8.444, 2.309, 6.232], [2.584, 6.686, 22.607], [2.607, 0.198, 19.062], [2.58, 1.437, 22.61], [4.722, 5.566, 17.053], [6.082, 9.126, 22.665], [5.848, 2.612, 18.386], [4.329, 1.477, 20.655], [3.144, 2.442, 17.135], [9.583, 5.315, 21.135], [4.333, 2.73, 22.24], [0.834, 7.979, 22.237], [8.66, 1.489, 14.984], [7.831, 7.979, 22.237], [1.32, 4.184, 14.668], [0.911, 9.798, 18.43], [10.094, 0.184, 14.669], [7.832, 1.479, 20.655], [0.833, 2.729, 22.238], [4.296, 1.275, 18.49], [2.583, 9.127, 22.669], [7.556, 0.638, 16.536], [0.834, 4.2, 20.849], [0.828, 1.478, 20.653], [2.583, 3.878, 22.667], [9.581, 6.683, 22.607], [7.83, 6.729, 20.652], [2.496, 6.492, 16.231], [1.242, 3.224, 16.423], [6.081, 6.686, 22.607], [9.583, 3.875, 22.66], [2.481, 7.993, 18.661], [2.585, 0.065, 21.14], [7.783, 1.38, 18.48], [6.082, 1.437, 22.61], [6.082, 5.316, 21.136], [10.019, 2.451, 16.109], [9.493, 5.878, 18.998], [7.66, 6.966, 18.451], [4.158, 6.853, 18.573], [7.832, 9.452, 20.849], [6.082, 0.066, 21.14], [9.583, 9.123, 22.661], [6.083, 3.877, 22.664], [6.19, 9.24, 16.428], [4.33, 6.727, 20.65], [7.91, 5.54, 17.062], [8.088, 8.3, 16.957], [4.772, 7.861, 15.562], [6.147, 5.603, 19.054], [4.332, 4.2, 20.85], [4.332, 7.978, 22.237], [7.17, 8.351, 14.71], [1.94, 1.66, 14.753], [7.833, 2.73, 22.238], [1.257, 7.758, 15.407], [5.576, 7.448, 13.813], [4.332, 9.45, 20.851], [2.658, 5.419, 19.03], [1.015, 6.407, 18.453], [6.31, 4.259, 17.406], [9.584, 0.065, 21.138], [0.836, 9.452, 20.851], [2.583, 5.315, 21.137], [7.832, 4.202, 20.848], [4.662, 0.103, 16.902], [7.509, 0.854, 13.422], [1.589, 7.456, 13.406], [8.835, 3.214, 13.781], [0.382, 8.085, 17.325], [9.583, 1.433, 22.61], [0.832, 6.726, 20.653], [0.336, 4.728, 17.372], [4.068, 6.294, 15.837], [9.187, 4.648, 17.803], [10.403, 7.751, 13.042], [9.558, 0.104, 18.963], [8.532, 8.025, 15.425], [5.817, 8.042, 18.1], [1.026, 0.516, 16.912], [1.989, 9.549, 15.091], [5.877, 3.349, 15.607], [10.348, 4.442, 13.093], [8.284, 3.3, 18.047], [6.151, 0.231, 19.036], [4.873, 5.603, 14.45], [9.836, 7.596, 14.628], [7.7, 3.702, 12.842], [4.052, 1.407, 15.37], [2.247, 3.185, 13.822]]}, "structure_after_r2SCAN": {"cell_angstrom": [10.5, 10.5, 28.0], "elements": "O O O O Si O O Si O O O Si O O Si O O Si O O O O O O O O O O Si O Si O Si O O Si O Si O O O O Si O Si O O Si O O Si Si Si O O Si O O O O O Si Si O Si Si O Si Si Si O O O O O O O O O O Hf Hf Hf Hf Hf O Hf O O Hf Hf O O O O O O O O Hf O O O Hf Hf O Hf O O Hf Hf O Hf O O Hf O O O O O O Hf O O Hf Hf Hf O O Hf Hf Hf O Hf O O O O O O O O O Be Be Be O Be O O O O In O O O O Be In Be", "tags": "01000010101100001000110010110110011101110110101010101000111111100011011021212121222121112212122222112212122111122221211112211211211122221111122111111111111111111", "positions_angstrom": [[1.927, 1.31, 7.727], [6.904, 6.96, 11.739], [3.949, 4.829, 5.956], [0.362, 1.265, 5.606], [1.901, 1.433, 6.094], [4.692, 8.739, 5.472], [6.399, 4.068, 13.004], [2.369, 4.428, 6.086], [1.711, 3.48, 12.264], [0.579, 6.617, 7.53], [8.495, 4.676, 11.666], [5.365, 4.212, 14.184], [9.398, 4.539, 7.307], [5.057, 4.369, 8.157], [8.849, 8.543, 6.152], [2.846, 0.21, 5.58], [5.515, 10.527, 14.39], [0.757, 1.27, 8.844], [10.086, 7.746, 5.43], [2.122, 8.178, 5.951], [10.387, 9.077, 12.13], [4.018, 3.307, 13.949], [7.41, 8.107, 5.519], [7.438, 3.297, 8.532], [5.415, 2.507, 9.922], [5.612, 6.641, 6.766], [5.338, 8.134, 9.844], [2.412, 9.381, 11.529], [5.364, 5.053, 6.726], [10.389, 6.373, 12.079], [4.649, 1.299, 10.585], [6.166, 9.104, 7.59], [8.04, 3.655, 7.055], [0.942, 1.023, 12.062], [0.311, 5.222, 9.665], [8.848, 7.853, 9.284], [9.86, 1.13, 8.039], [1.306, 0.514, 15.162], [5.28, 1.108, 12.049], [0.833, 2.523, 9.873], [2.357, 2.89, 5.532], [7.874, 8.873, 10.104], [7.528, 5.669, 10.872], [6.804, 4.389, 6.245], [1.665, 2.221, 11.247], [1.598, 4.3, 7.542], [4.194, 7.704, 12.452], [5.981, 8.136, 6.282], [6.334, 9.297, 12.226], [1.528, 5.65, 5.331], [6.294, 0.287, 12.984], [9.491, 1.085, 6.452], [6.058, 3.759, 9.246], [8.904, 10.156, 6.0], [3.611, 9.394, 7.778], [0.962, 7.053, 6.012], [3.117, 1.719, 10.77], [10.353, 7.787, 9.842], [8.207, 6.376, 9.567], [0.791, 10.425, 9.774], [6.24, 4.907, 10.335], [6.562, 8.364, 10.907], [2.67, 7.866, 12.042], [8.875, 8.168, 7.726], [4.966, 9.235, 8.669], [0.256, 5.11, 8.045], [2.142, 6.852, 10.851], [0.574, 6.542, 10.586], [3.306, 9.262, 6.178], [0.908, 10.03, 11.375], [4.938, 0.068, 9.59], [8.444, 2.309, 6.232], [2.872, 7.048, 22.472], [2.879, 0.526, 18.934], [2.868, 1.799, 22.475], [4.939, 5.844, 16.979], [6.37, 9.489, 22.531], [6.11, 2.932, 18.294], [4.617, 1.839, 20.521], [3.378, 2.678, 17.002], [9.871, 5.677, 21.001], [4.62, 3.092, 22.105], [1.121, 8.341, 22.102], [8.873, 1.602, 14.858], [8.119, 8.342, 22.102], [1.506, 4.292, 14.618], [1.219, 10.056, 18.328], [10.314, 0.291, 14.607], [8.119, 1.841, 20.52], [1.12, 3.091, 22.103], [4.574, 1.592, 18.372], [2.871, 9.489, 22.534], [7.746, 0.862, 16.409], [1.122, 4.563, 20.714], [1.116, 1.84, 20.519], [2.871, 4.24, 22.532], [9.869, 7.046, 22.473], [8.117, 7.091, 20.518], [2.596, 6.671, 16.212], [1.413, 3.326, 16.377], [6.368, 7.048, 22.472], [9.87, 4.237, 22.526], [2.743, 8.324, 18.508], [2.873, 0.427, 21.006], [8.069, 1.678, 18.356], [6.37, 1.799, 22.475], [6.37, 5.678, 21.002], [10.172, 2.575, 16.022], [9.771, 6.175, 18.85], [7.955, 7.26, 18.319], [4.433, 7.201, 18.45], [8.12, 9.814, 20.715], [6.37, 0.428, 21.005], [9.871, 9.486, 22.526], [6.371, 4.239, 22.529], [6.431, 9.507, 16.33], [4.618, 7.089, 20.516], [8.172, 5.839, 16.91], [8.346, 8.599, 16.836], [4.848, 8.072, 15.525], [6.442, 5.926, 18.92], [4.62, 4.562, 20.715], [4.62, 8.34, 22.103], [7.313, 8.438, 14.642], [2.162, 1.804, 14.598], [8.121, 3.092, 22.103], [1.401, 7.95, 15.316], [5.638, 7.649, 13.794], [4.62, 9.812, 20.716], [2.952, 5.749, 18.914], [1.307, 6.642, 18.264], [6.561, 4.562, 17.302], [9.872, 0.427, 21.003], [1.124, 9.814, 20.716], [2.871, 5.677, 21.002], [8.12, 4.564, 20.714], [4.912, 0.366, 16.811], [7.694, 0.966, 13.281], [1.723, 7.532, 13.339], [8.98, 3.354, 13.733], [0.614, 8.355, 17.224], [9.87, 1.795, 22.475], [1.119, 7.088, 20.518], [0.573, 4.882, 17.295], [4.186, 6.497, 15.79], [9.438, 4.924, 17.682], [10.518, 7.799, 13.001], [9.85, 0.435, 18.826], [8.694, 8.158, 15.337], [6.097, 8.349, 17.998], [1.332, 0.767, 16.779], [2.21, 9.697, 14.96], [6.025, 3.603, 15.551], [10.521, 4.561, 13.106], [8.525, 3.606, 17.932], [6.437, 0.552, 18.904], [4.956, 5.798, 14.39], [9.987, 7.679, 14.576], [7.854, 3.846, 12.796], [4.267, 1.604, 15.262], [2.422, 3.297, 13.744]]}, "run_times": ["melt and quench of 2 cells with the learned potential PET-MAD, 64 runs (161 atoms): 4,097 to 6,039 s each on 4 vCPUs (AMD EPYC).", "r²SCAN relaxation, 128 runs (161 atoms): 120 to 942 s each on 16 vCPUs (AMD EPYC, Intel Xeon).", "HSE06 single point, 4 runs (161 atoms): 430 to 622 s each on 16 vCPUs (AMD EPYC)."]}